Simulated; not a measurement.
{"material": "amorphous Si₀.₆Zr₀.₄O₂ on GaAs", "family": "amorphous insulators on silicon, germanium and other cubic channels", "design": {"channel": "GaAs", "host": "Si", "guest": "Zr", "share": 0.4, "nitrogen": 0}, "what": "one cell of amorphous Si₀.₆Zr₀.₄O₂", "formula": "Zr14O70Si21", "method": "Quenched from the melt with the learned potential PET-MAD, which also gave the vibrations, and relaxed with its cell in r²SCAN (our DFT code). The gap with vibrations is from one snapshot, so its difference from the gap at rest is noisy. A gap is at Γ. It passes over one filled level for every 20 anions, and up to as many empty ones that are spread over fewer than ten atoms. The optical permittivity is from r²SCAN in VASP.", "check_against_measurements": {"summary": "This method failed its check, against internal photoemission from one group on 12 channels and photoemission from seven groups on silicon. Between channels, a change in the insulator's conduction edge over the channel's valence edge was 0.68 eV off (root mean square), where 0.5 was allowed and predicting no change gives 0.70. A change of insulator was 0.69 eV off for electrons, against 0.64, and 0.87 for holes, against 0.92. Without silica, both were about twice as far off as predicting no change. Against internal photoemission, the conduction edges of insulators other than silica lay 0.5 eV too low on silicon, on average, and 0.5 eV too high on germanium. Barriers for holes were 0.7 eV too high on average, and Al₂O₃'s and HfO₂'s on silicon 0.9 to 2.3 eV too high. Nine of the alloy channels weren't compared, SiGe among them. The channel's gap, which the barrier for electrons subtracts, is unchecked, as are the density, the permittivity and the bonds.", "properties": {}}, "caveats": ["By our own rule, a cell is partly crystallised if its cations' strongest Bragg peak is over half a perfect crystal's. Glassy ones have 0.15 to 0.4 of it, and some lie between.", "The hybrid's gaps of these glasses can miss those of real films by about 2 eV either way. Silica's is 9.9 eV against a measured 8.9 (Afanas'ev and Stesmans, 2000)."], "quench_ps": 13.8, "partly_crystallised": false, "density_g_cm3": 2.947, "optical_permittivity_zz": 2.684, "gap_ev": {"r2scan": 5.387, "hse06": 6.549, "dielectric_dependent_pbe0": 8.479, "dielectric_dependent_pbe0_with_vibrations": 8.011}, "cations": {"Si": {"anions_around": 4.0, "median_bond_angstrom": 1.621}, "Zr": {"anions_around": 5.286, "median_bond_angstrom": 2.045}}, "largest_force_left_ev_angstrom": 0.024, "structure_from_learned_potential": {"lattice_angstrom": [[11.889, 0.0, 0.0], [0.0, 11.889, 0.0], [0.0, 0.0, 11.889]], "sites_fractional": [["Si", 0.9911, 0.0808, 0.4843], ["O", 0.8579, 0.5207, 0.2964], ["Si", 0.2621, 0.7102, 0.0211], ["Zr", 0.6878, 0.2928, 0.806], ["Si", 0.9885, 0.4608, 0.8213], ["O", 0.1177, 0.943, 0.0232], ["O", 0.5198, 0.5415, 0.1916], ["Zr", 0.5063, 0.8993, 0.5524], ["Zr", 0.0324, 0.8287, 0.1288], ["O", 0.1141, 0.0775, 0.4251], ["Zr", 0.0997, 0.6776, 0.8285], ["O", 0.3496, 0.4654, 0.8643], ["O", 0.3086, 0.2306, 0.4296], ["O", 0.3221, 0.8288, 0.0552], ["O", 0.8548, 0.864, 0.4006], ["O", 0.068, 0.5826, 0.4712], ["O", 0.7387, 0.5491, 0.0501], ["Si", 0.2337, 0.4062, 0.9013], ["O", 0.9358, 0.3979, 0.9276], ["O", 0.139, 0.6721, 0.6694], ["O", 0.5622, 0.491, 0.6019], ["Si", 0.8788, 0.8309, 0.8855], ["O", 0.626, 0.7567, 0.1473], ["Si", 0.8932, 0.8589, 0.5328], ["Si", 0.3169, 0.2978, 0.5477], ["O", 0.7722, 0.7776, 0.8212], ["Zr", 0.2991, 0.7772, 0.4003], ["O", 0.0077, 0.8264, 0.8267], ["O", 0.7484, 0.0662, 0.027], ["O", 0.9616, 0.9502, 0.2172], ["O", 0.4926, 0.453, 0.4008], ["O", 0.1237, 0.4993, 0.2095], ["O", 0.5646, 0.005, 0.1471], ["O", 0.5136, 0.0537, 0.6211], ["Si", 0.2422, 0.4866, 0.1476], ["O", 0.9741, 0.9655, 0.5569], ["O", 0.3178, 0.6163, 0.4004], ["Zr", 0.61, 0.3466, 0.5058], ["Si", 0.4632, 0.4428, 0.2658], ["O", 0.4093, 0.8364, 0.2561], ["O", 0.1433, 0.0894, 0.7829], ["O", 0.7858, 0.8638, 0.615], ["Si", 0.2326, 0.1864, 0.7559], ["Si", 0.6163, 0.2592, 0.2867], ["O", 0.6959, 0.3216, 0.9706], ["Si", 0.7117, 0.7826, 0.6961], ["O", 0.8686, 0.9688, 0.8672], ["O", 0.1282, 0.4812, 0.8464], ["Si", 0.8392, 0.3876, 0.31], ["O", 0.5204, 0.3257, 0.2196], ["O", 0.8605, 0.335, 0.1869], ["O", 0.2234, 0.2805, 0.8547], ["O", 0.9612, 0.1247, 0.9664], ["Zr", 0.2698, 0.0776, 0.3739], ["Zr", 0.5775, 0.8726, 0.2509], ["O", 0.963, 0.3987, 0.7044], ["O", 0.6865, 0.1832, 0.202], ["O", 0.8999, 0.8049, 0.0154], ["O", 0.2224, 0.2462, 0.6334], ["O", 0.2956, 0.6077, 0.1035], ["Zr", 0.8818, 0.3258, 0.5771], ["O", 0.9964, 0.7119, 0.2413], ["O", 0.4471, 0.2661, 0.5979], ["O", 0.3544, 0.1268, 0.7542], ["Zr", 0.0159, 0.5719, 0.3133], ["Si", 0.3953, 0.5932, 0.8383], ["O", 0.7581, 0.4613, 0.5411], ["O", 0.1568, 0.7874, 0.4823], ["O", 0.967, 0.184, 0.5673], ["O", 0.7062, 0.3539, 0.3426], ["O", 0.5868, 0.8309, 0.6868], ["Si", 0.3033, 0.8887, 0.1797], ["O", 0.1262, 0.7147, 0.0078], ["Si", 0.0824, 0.6941, 0.5469], ["Si", 0.8364, 0.0911, 0.9266], ["O", 0.9578, 0.5942, 0.8215], ["Si", 0.8681, 0.9671, 0.3111], ["O", 0.7472, 0.9754, 0.2406], ["Si", 0.6871, 0.0609, 0.1465], ["O", 0.1964, 0.8249, 0.2362], ["O", 0.9178, 0.3473, 0.4127], ["O", 0.7939, 0.1672, 0.8257], ["Zr", 0.0533, 0.0044, 0.8922], ["O", 0.2239, 0.4084, 0.0363], ["O", 0.3488, 0.9565, 0.4538], ["Zr", 0.5925, 0.6185, 0.0664], ["O", 0.4189, 0.7528, 0.5254], ["O", 0.5956, 0.8862, 0.4159], ["O", 0.7199, 0.2682, 0.6161], ["O", 0.2882, 0.6772, 0.8866], ["O", 0.4989, 0.6204, 0.9222], ["O", 0.2971, 0.021, 0.2122], ["O", 0.5716, 0.2119, 0.4044], ["Si", 0.6915, 0.5229, 0.6455], ["O", 0.7143, 0.4569, 0.7617], ["O", 0.5466, 0.2166, 0.7835], ["Si", 0.4694, 0.1593, 0.6894], ["O", 0.9558, 0.7434, 0.5633], ["O", 0.8941, 0.0792, 0.3845], ["O", 0.3318, 0.4317, 0.2328], ["Zr", 0.8149, 0.4048, 0.0415], ["O", 0.7138, 0.6546, 0.6495], ["O", 0.31, 0.4316, 0.5517], ["Zr", 0.408, 0.5673, 0.538], ["O", 0.4, 0.6098, 0.7062]]}, "structure_after_r2scan": {"lattice_angstrom": [[12.057, -0.101, -0.237], [-0.101, 12.155, -0.014], [-0.237, -0.014, 11.491]], "sites_fractional": [["Si", 0.9877, 0.0861, 0.4849], ["O", 0.8546, 0.4978, 0.24], ["Si", 0.2574, 0.707, 0.0223], ["Zr", 0.7051, 0.2925, 0.8109], ["Si", 0.9828, 0.4652, 0.8251], ["O", 0.1192, 0.9329, 0.0309], ["O", 0.52, 0.5538, 0.1834], ["Zr", 0.499, 0.8978, 0.5524], ["Zr", 0.0327, 0.8196, 0.1383], ["O", 0.1096, 0.0732, 0.4322], ["Zr", 0.0881, 0.6814, 0.8283], ["O", 0.3383, 0.4682, 0.8626], ["O", 0.3151, 0.2108, 0.4297], ["O", 0.3181, 0.8254, 0.0492], ["O", 0.8476, 0.8708, 0.402], ["O", 0.0497, 0.5871, 0.4776], ["O", 0.7307, 0.5566, 0.036], ["Si", 0.2244, 0.411, 0.9018], ["O", 0.9341, 0.4098, 0.9383], ["O", 0.1392, 0.6812, 0.6712], ["O", 0.5627, 0.4866, 0.6128], ["Si", 0.8779, 0.8373, 0.8879], ["O", 0.6294, 0.7611, 0.1527], ["Si", 0.8904, 0.8675, 0.5382], ["Si", 0.3271, 0.2839, 0.5479], ["O", 0.768, 0.7818, 0.8285], ["Zr", 0.298, 0.7669, 0.395], ["O", 0.0015, 0.8286, 0.8263], ["O", 0.7543, 0.0747, 0.0233], ["O", 0.9617, 0.9391, 0.222], ["O", 0.5072, 0.4634, 0.3962], ["O", 0.1325, 0.4955, 0.2255], ["O", 0.5659, 0.9965, 0.1265], ["O", 0.4891, 0.044, 0.636], ["Si", 0.2447, 0.4891, 0.1557], ["O", 0.9625, 0.9791, 0.5669], ["O", 0.3043, 0.6076, 0.4011], ["Zr", 0.6083, 0.3498, 0.5095], ["Si", 0.4749, 0.4515, 0.2567], ["O", 0.4083, 0.8367, 0.254], ["O", 0.1578, 0.086, 0.7927], ["O", 0.7855, 0.8599, 0.6192], ["Si", 0.2396, 0.1883, 0.7675], ["Si", 0.6152, 0.2629, 0.2807], ["O", 0.7041, 0.3277, 0.9771], ["Si", 0.709, 0.7809, 0.6971], ["O", 0.872, 0.9725, 0.8699], ["O", 0.1203, 0.4862, 0.8473], ["Si", 0.8419, 0.3736, 0.2949], ["O", 0.5375, 0.3441, 0.2056], ["O", 0.8559, 0.3032, 0.1796], ["O", 0.2103, 0.2873, 0.8558], ["O", 0.9758, 0.1163, 0.9793], ["Zr", 0.2618, 0.0638, 0.3781], ["Zr", 0.5742, 0.8778, 0.247], ["O", 0.9575, 0.3959, 0.7079], ["O", 0.6681, 0.1756, 0.1993], ["O", 0.9011, 0.8043, 0.0203], ["O", 0.234, 0.2356, 0.6349], ["O", 0.2911, 0.6106, 0.1121], ["Zr", 0.8808, 0.3336, 0.5697], ["O", 0.9995, 0.6944, 0.244], ["O", 0.4547, 0.2584, 0.6076], ["O", 0.3665, 0.1497, 0.7871], ["Zr", 0.0094, 0.5529, 0.3134], ["Si", 0.3815, 0.5933, 0.8339], ["O", 0.7535, 0.4662, 0.54], ["O", 0.1576, 0.7829, 0.4736], ["O", 0.9655, 0.1969, 0.5559], ["O", 0.7183, 0.3405, 0.3464], ["O", 0.5867, 0.8282, 0.6862], ["Si", 0.3014, 0.8871, 0.1754], ["O", 0.1227, 0.7117, 0.0102], ["Si", 0.0788, 0.7016, 0.5444], ["Si", 0.8501, 0.0946, 0.9314], ["O", 0.9508, 0.5942, 0.8133], ["Si", 0.8655, 0.9675, 0.3071], ["O", 0.7462, 0.9777, 0.2333], ["Si", 0.6836, 0.0603, 0.1369], ["O", 0.1991, 0.8205, 0.2346], ["O", 0.9298, 0.3791, 0.4047], ["O", 0.8192, 0.1786, 0.8298], ["Zr", 0.06, 0.002, 0.8971], ["O", 0.2177, 0.4141, 0.0408], ["O", 0.3398, 0.9429, 0.4577], ["Zr", 0.5944, 0.6293, 0.0582], ["O", 0.4313, 0.744, 0.51], ["O", 0.5906, 0.9068, 0.4174], ["O", 0.7267, 0.272, 0.6111], ["O", 0.2781, 0.6726, 0.8846], ["O", 0.4891, 0.6256, 0.915], ["O", 0.2936, 0.0153, 0.2108], ["O", 0.5589, 0.2267, 0.3984], ["Si", 0.6929, 0.5235, 0.6509], ["O", 0.7256, 0.4562, 0.7672], ["O", 0.5742, 0.1993, 0.7879], ["Si", 0.4733, 0.1556, 0.7056], ["O", 0.9612, 0.7598, 0.5653], ["O", 0.8941, 0.0813, 0.3765], ["O", 0.3433, 0.4334, 0.2318], ["Zr", 0.817, 0.4199, 0.0534], ["O", 0.7106, 0.654, 0.6535], ["O", 0.3256, 0.4146, 0.5385], ["Zr", 0.4086, 0.5597, 0.5312], ["O", 0.3851, 0.6075, 0.6969]]}, "run_times": ["r²SCAN and HSE06 on the channel's crystal in our DFT code (8 atoms): 46 s on 16 vCPUs (Intel Xeon).", "melt, quench and vibrations of the glass with PET-MAD, 6 runs (105 atoms): 914 to 1,838 s each on 4 vCPUs (AMD EPYC, Intel Xeon).", "r²SCAN relaxation of the glass in our DFT code, 6 runs (105 atoms): 167 to 313 s each on 16 vCPUs (AMD EPYC).", "levels of the glass in our DFT code, once with HSE06 and twice with dielectric-dependent PBE0, 6 runs (105 atoms): 193 to 270 s each on 16 vCPUs (AMD EPYC).", "melt and quench of the insulator on the channel with PET-MAD, 10 runs (235 atoms): 821 to 1,258 s each on 16 vCPUs (AMD EPYC).", "r²SCAN relaxation of the stack in our DFT code, 10 runs (235 atoms): 200 to 615 s each on 16 vCPUs (AMD EPYC, Intel Xeon)."]}